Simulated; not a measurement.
{"fragment": "CHOH", "formula": "CH2O", "face": "Co(0001)", "about": "Part of a network of reactions for the thermal atomic layer deposition of Co on itself. The slab was cut from the crystal at rev-vdW-DF2's lattice (a = 2.478, c = 4.003 Å), and is 6.0 Å thick, with its lowest 50% of atoms held. It's a magnet in rev-vdW-DF2, with up to 1.7 μB on an atom, and the learned potentials that proposed its structures take no spin. In rev-vdW-DF2's tests of this slab with Cl, CO and an adatom, a finer k-mesh than the energies' moved an energy of adsorption by up to 0.02 eV (1.2%), a wider cell (where the site was the same) by 0.01 eV (0.7%), and more held layers by 0.02 eV (0.9%), where the percentages are of those energies' mean size. r²SCAN+rVV10 makes the clean slab a stronger magnet than rev-vdW-DF2 does (1.80 μB an atom against 1.67), and can stand apart on it: counted from CH₄ and H₂, it puts a C atom 0.67 eV higher, against at most 0.13 on the pure metals without spin.", "method": "Plane-wave PAW DFT. rev-vdW-DF2 made the structures and vibrations, from starts that learned potentials proposed, and r²SCAN+rVV10, optB88-vdW and RPBE are single points on those structures. optB88-vdW is close kin to rev-vdW-DF2, so their agreement shows little, and RPBE has no dispersion, so it binds large fragments too weakly. A star marks what is adsorbed. Each fragment is alone in its cell on a clean face, where a film that grows is crowded and rough. Energies are electronic, with no zero-point energy unless they say so. The slab is Co64, with its lowest 32 atoms held, in a cell of 0.85 nm² by 22.5 Å, with a dipole correction. Its k-mesh is 2×2 shifted for structures and 3×3 shifted for energies, which are extrapolated from a Gaussian smearing of 0.2 eV. Each energy had a search for lower electronic states. rev-vdW-DF2's also tested for a magnet, and the other methods have spin only where it found one. Free molecules and solids were relaxed in rev-vdW-DF2 too, in cells and meshes of their own, and each method has one cutoff for them and the slab. Atoms count as bonded within 1.22 times the sum of their covalent radii plus 0.1 Å, and hollows of different stacking aren't told apart. Wavenumbers are with the slab held still, so by the reduced mass the stretch of a bond to one of its atoms is too low, by up to about half where that atom is much the lighter.", "search": "The learned potential PET-MAD relaxed 40 starts, which were made by docking it at random sites. It then tried 16 changes to the lowest. Another learned potential relaxed 96 more starts. DFT relaxed 4 of the proposed structures.", "known_errors": ["Against 9 binding energies of H, O and small molecules on Ru, Rh and Ir, derived from measurements, the mean absolute error was 0.33 eV (29% of the mean size) in rev-vdW-DF2, 0.49 (43%) in r²SCAN+rVV10, 0.33 (29%) in optB88-vdW and 0.29 (25%) in RPBE. In rev-vdW-DF2, all of them were too strong. RPBE's error is mostly that of NH₃ and two alkanes, which it binds too weakly or not at all. In rev-vdW-DF2, 7 differences between them of over 0.2 eV (0.61 on average) were 25% off, and 100% had the right sign. So rev-vdW-DF2 missed our pass mark (0.2 eV and 25%, with differences under 50% off and 85% right in sign). Trends between faces are barely tested. No measured case had a halogen, a precursor or a large ligand, or was on Mo or a compound.", "A random 75 early fragments were searched again, about three times as hard and from another seed. In rev-vdW-DF2 that found a state over 0.1 eV lower (3% of a mean formation energy) in 6 of them, by at most 0.8 eV. The larger ones among them had had about 50 to 65 starts on PET-MAD, where later ones have 112."], "first_starts_that_became_something_else_on_PET-MAD": {"COH* + H*": 22, "CH* + OH*": 1}, "formation_energy_eV": {"reaction": "CH4(g) + H2O(g) → CHOH* + 2 H2(g)", "rev-vdW-DF2": 1.47, "r²SCAN+rVV10": 1.78, "optB88-vdW": 1.54, "RPBE": 2.29, "range": "0.82 eV, 46% of their mean size (0.31 eV without RPBE)", "signs": "agree"}, "in_rev-vdW-DF2": {"bonded": "C to 3 Co; H to 1 Co", "bonds_to_the_slab_Å": {"C1–Co(s)": [1.95, 1.95, 1.96], "H2–Co(s)": [1.63]}, "own_bonds_Å": {"C1–H2": 1.23, "C1–O3": 1.37, "O3–H4": 0.98}, "bader_charge_e": -0.35, "bader_charges_e": {"C1": 0.12, "H2": -0.01, "O3": -1.03, "H4": 0.57}, "work_function_eV": {"clean": 5.21, "with_it": 4.99}, "d_band_centre_of_the_bonded_atoms_when_clean_eV": -1.39, "moment_of_the_cell_μB": {"clean": 106.89, "with_it": 105.19}, "largest_move_of_a_slab_atom_Å": 0.06, "wavenumbers_cm-1": "113 114 247 283 353 424 596 1092 1212 1536 1874 3540", "poses_and_their_eV_above_it_on_the_structures_mesh": [["C to 3 Co; H to 1 Co", 0.0], ["C to 3 Co; H to 1 Co", 0.04], ["C to 2 Co; O to 1 Co", 0.23]], "structure_Å": "C1 0.00 0.00 1.37; H2 1.04 -0.60 1.66; O3 -0.41 0.24 2.65; H4 -1.25 0.73 2.61; Co(s) -1.27 -0.71 0.06; Co(s) -0.02 1.45 0.06; Co(s) 1.24 -0.72 0.05"}, "doubts": ["Some of these results are doubtful; see the notes after them."], "notes_on_the_results": {"doubts": ["In DFT 1 of its 4 starts didn't stay whole, and the lowest of those became COH* + H*, so this minimum may be a high and short-lived one, whose energy is no guide to how strongly the face binds it."]}, "run_times": ["a search for a fragment's poses with the learned potential PET-MAD (68 atoms): 153 s on 16 vCPUs (Intel Xeon).", "relaxations with a learned potential, and not DFT (68 atoms): 15 s on one shared H100.", "rev-vdW-DF2 relaxation of a slab, 5 runs (64 to 68 atoms): 82 to 565 s each on 16 vCPUs (AMD EPYC, Intel Xeon).", "rev-vdW-DF2 single point on a slab, with a search for lower electronic states, 3 runs (64 to 68 atoms): 138 to 618 s each on 16 vCPUs (Intel Xeon).", "r²SCAN+rVV10 single point on a slab, with a search for lower electronic states, 2 runs (64 to 68 atoms): 241 to 277 s each on 16 vCPUs (AMD EPYC).", "optB88-vdW single point on a slab, with a search for lower electronic states, 2 runs (64 to 68 atoms): 277 to 532 s each on 16 vCPUs (Intel Xeon).", "RPBE single point on a slab, with a search for lower electronic states, 2 runs (64 to 68 atoms): 124 to 157 s each on 16 vCPUs (AMD EPYC, Intel Xeon).", "rev-vdW-DF2 force constants of an adsorbate by finite differences in the DFT code (68 atoms): 467 s on 16 vCPUs (AMD EPYC)."]}